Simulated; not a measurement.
{"material": "amorphous SiO₂/largely crystalline HfO₂ with an oxide layer of 75% Gd and 25% Mg", "family": "dipole layers between amorphous silica and largely crystalline hafnia", "design": {"dopant": "Gd", "codopant": "Mg", "share": 25}, "added_cations_1e14_per_cm2": {"Gd": 5.44, "Mg": 1.81}, "method": "Learned potentials made this structure. NEP89 quenched the two films, and PET-MAD relaxed them, and then, with every mass set to 25 u, melted the middle of the stack at 5000 K, held it at 3200 K for 4.5 ps, cooled it to 1400 K in 9 ps and then to 100 K, and relaxed it. r²SCAN in VASP at 420 eV (PAW, Γ point, dipole correction) then relaxed it for up to 12 steps, towards 0.12 eV/Å. Atoms tagged 0 stayed where the potentials put them, and those tagged 2 moved as one body. A threshold shift is the vacuum step of a blank, which is the same stack with a layer of HfO₂, less this stack's. The learned potential is poor for open 4f shells, so it melted Y in place of Gd, and only the DFT relaxation tells the two apart. There Gd is trivalent, with its 4f electrons held in the core, so their levels are left out of the gap. Our DFT code has no PAW file of Eu, Gd or Yb with 4f in the core, so VASP calculated these cells. The undoped ones are our DFT code's.", "check_against_measurements": "This method missed its check: for six elements, differences between mean shifts were 0.32 V off, where 0.25 was allowed and predicting no change gives 0.44. That supports a large change's direction, and not its size. The other quantities are unchecked. Measured with Gd alone, in other stacks: about −0.35 V from a cap of unknown dose, though +0.11 V without the gate's silicon overlayer (Caraveo-Frescas et al., Applied Physics Letters, 2012).", "limits": "There is no silicon channel, gate metal or fixed charge, and the layer was put at the interface by hand. The potentials have no explicit long-range electrostatics. PET-MAD's energies favour large dipoles more than r²SCAN's do, so it probably exaggerates differences between layers. The slab's free faces can set its gap. The melt's height is fixed by an assumed volume for each oxide, which the added thickness mostly repeats.", "note": "This is one small glass. Its step scatters from glass to glass by 0.6 to 1.2 V, depending on the layer, so only the mean of many is a prediction. A state's shares are of its weight inside VASP's PAW spheres, and another division would give other shares.", "zero_of_the_shifts": "The blank only adds HfO₂ to HfO₂, which should shift nothing, yet its vacuum step lies 0.26 ± 0.05 V from that of the stack with no layer, for an unknown cause. So the zero of these shifts is unsure by about that much, and those from the blank were mostly more negative than the measured ones.", "threshold_shift_of_all_cells_V": {"mean": -0.456, "standard_error": 0.075, "cells": 126, "mean_from_the_stack_with_no_layer": -0.186}, "r2SCAN": {"vacuum_step_hafnia_less_silica_eV": -0.675, "slab_gap_eV": 4.18, "highest_filled_state_shares": {"Si": 0.0, "O": 0.89, "Hf": 0.01, "Gd": 0.09, "Mg": 0.01}, "lowest_empty_state_shares": {"Si": 0.0, "O": 0.15, "Hf": 0.85, "Gd": 0.0, "Mg": 0.0}, "threshold_shift_V": -1.417, "largest_force_left_eV_per_angstrom": 0.125, "dopants": {"Gd": {"effective_coordination_number": 5.69, "oxygen_bond_angstrom": 2.298, "share_of_its_oxygens_on_Si": 0.36, "share_of_its_oxygens_on_Hf": 0.6}, "Mg": {"effective_coordination_number": 4.38, "oxygen_bond_angstrom": 2.023, "share_of_its_oxygens_on_Si": 0.33, "share_of_its_oxygens_on_Hf": 0.56}}, "Si_O_Si_bridges": 43, "oxygens_on_one_Si": 10, "O_O_bonds": 0}, "structure_from_the_learned_potentials": {"cell_angstrom": [10.5, 10.5, 29.0], "elements": "Si O Si Si Si O O O O Si O O Si O O O O O Si O O Si O O Si Si O Si O Si O O O O Si O O Si O Si O O O Si Si O Si Si Si O Si O O O Si O O O O O O O O Si O O O O O Si O O O Hf Hf Hf Hf Hf Hf O Hf O Hf O O O O O Hf Hf O O O O Hf O O O Hf O O O O O Hf O O O O Hf Hf Hf Hf O O O O O O O O Hf O Hf O O O Hf O O O O Hf O O O O Hf O Hf O O Hf O O Gd Mg O O O Gd O O Gd O Gd O Gd O O Gd O Mg", "tags": "1111011000111011111000110010011000100100011110010011110001100100001101111212212111112121222112222111121212112122121122111121122111221122222212221111111111111111111", "positions_angstrom": [[9.232, 7.675, 11.966], [7.861, 7.023, 12.442], [5.817, 9.034, 11.166], [2.289, 7.295, 9.508], [8.864, 7.868, 6.371], [7.402, 3.075, 11.531], [1.506, 6.072, 10.228], [5.533, 2.681, 6.708], [7.373, 4.471, 6.069], [2.384, 2.802, 8.924], [9.416, 9.169, 12.676], [9.321, 3.966, 10.149], [5.768, 3.319, 11.007], [10.433, 10.126, 8.599], [4.815, 10.133, 10.535], [8.77, 1.339, 9.802], [9.161, 7.948, 10.338], [3.233, 1.612, 9.658], [7.893, 7.524, 9.426], [9.747, 3.645, 5.42], [7.304, 3.575, 8.513], [9.928, 2.061, 5.8], [5.053, 3.113, 12.429], [8.048, 0.726, 13.964], [4.35, 5.27, 8.828], [6.373, 3.944, 7.219], [2.604, 8.395, 10.669], [0.784, 9.171, 7.587], [3.167, 4.187, 8.709], [1.326, 5.916, 11.848], [1.198, 4.373, 12.25], [6.188, 0.344, 5.69], [8.029, 0.079, 7.535], [1.421, 7.861, 8.273], [1.05, 2.848, 11.706], [2.064, 2.247, 7.461], [4.922, 0.519, 8.042], [8.832, 2.592, 10.834], [10.311, 8.581, 6.45], [8.949, 4.845, 6.201], [3.718, 6.763, 8.908], [0.05, 6.788, 12.299], [6.528, 8.238, 9.946], [8.457, 4.629, 8.997], [4.669, 0.918, 9.573], [1.906, 10.106, 6.904], [2.13, 1.106, 6.327], [8.024, 9.754, 13.325], [5.07, 1.144, 6.542], [5.334, 5.141, 7.56], [3.147, 8.093, 12.192], [2.605, 9.093, 13.299], [5.712, 2.046, 10.018], [7.691, 5.926, 9.523], [7.746, 10.481, 5.929], [3.649, 1.097, 5.744], [9.071, 6.394, 5.696], [5.204, 4.657, 10.188], [7.051, 5.012, 14.41], [9.815, 1.931, 7.429], [0.899, 1.515, 5.329], [1.988, 1.868, 12.574], [9.45, 4.824, 7.758], [9.256, 0.728, 8.368], [8.181, 7.773, 7.856], [7.981, 8.925, 5.49], [2.683, 6.552, 12.535], [7.522, 8.802, 14.558], [8.751, 1.072, 5.212], [10.399, 10.338, 16.752], [4.842, 8.06, 12.134], [1.23, 2.921, 10.067], [8.83, 9.013, 19.939], [7.022, 9.169, 23.359], [3.907, 2.316, 14.012], [8.772, 6.585, 22.26], [5.269, 1.333, 22.257], [3.522, 5.033, 19.724], [5.27, 6.583, 22.261], [7.294, 6.279, 17.956], [6.927, 5.03, 19.643], [8.829, 1.068, 19.89], [8.559, 2.521, 17.862], [3.55, 1.143, 18.223], [1.768, 10.464, 23.728], [8.65, 3.848, 19.546], [0.025, 5.176, 21.78], [1.764, 6.327, 20.102], [0.021, 9.172, 23.359], [1.77, 6.583, 22.264], [0.017, 10.426, 21.775], [1.769, 3.824, 19.925], [7.321, 8.973, 17.87], [3.518, 10.421, 21.773], [0.021, 3.92, 23.361], [7.022, 2.446, 21.969], [1.768, 2.77, 23.785], [5.31, 6.307, 20.087], [8.789, 7.593, 18.504], [0.73, 0.7, 17.897], [8.715, 6.32, 20.141], [8.772, 8.021, 23.786], [0.074, 3.306, 18.061], [5.27, 10.462, 23.73], [7.063, 10.238, 19.574], [0.022, 7.702, 21.969], [5.666, 1.932, 15.011], [5.162, 9.058, 15.943], [8.768, 10.462, 23.734], [3.522, 10.129, 19.6], [8.772, 1.334, 22.259], [3.521, 9.17, 23.358], [0.018, 10.238, 19.698], [1.77, 8.023, 23.788], [5.31, 1.099, 20.15], [1.716, 1.123, 20.147], [7.022, 10.42, 21.774], [3.52, 7.696, 21.972], [3.249, 8.968, 17.914], [5.303, 9.153, 19.589], [10.462, 6.351, 18.214], [5.163, 2.404, 18.584], [0.02, 2.454, 21.966], [1.844, 2.384, 18.523], [8.274, 3.253, 16.088], [7.021, 7.696, 21.97], [8.767, 5.212, 23.731], [1.765, 7.534, 18.306], [6.63, 3.732, 17.972], [1.661, 9.038, 19.804], [5.27, 2.77, 23.784], [3.517, 5.169, 21.778], [10.458, 4.858, 19.62], [5.186, 3.782, 20.024], [7.018, 5.17, 21.775], [3.52, 2.447, 21.97], [5.268, 5.211, 23.733], [3.519, 3.918, 23.361], [8.772, 2.771, 23.787], [1.768, 1.335, 22.256], [8.982, 0.614, 16.771], [5.271, 8.021, 23.784], [7.021, 3.918, 23.359], [1.77, 5.213, 23.74], [10.325, 8.944, 17.726], [3.296, 5.408, 16.186], [6.924, 4.919, 16.377], [2.072, 7.256, 16.269], [5.28, 6.193, 16.013], [6.765, 1.157, 18.021], [6.368, 6.96, 14.004], [3.473, 3.686, 17.977], [3.126, 3.808, 14.842], [7.376, 2.915, 14.056], [3.463, 6.345, 18.222], [5.347, 7.745, 17.772], [0.687, 10.1, 15.398], [3.022, 9.272, 15.672], [9.971, 2.341, 11.972], [6.882, 9.748, 12.128], [6.822, 10.492, 15.948], [3.038, 0.768, 14.808], [1.496, 0.244, 13.659]]}, "structure_after_r2SCAN": {"cell_angstrom": [10.5, 10.5, 29.0], "elements": "Si O Si Si Si O O O O Si O O Si O O O O O Si O O Si O O Si Si O Si O Si O O O O Si O O Si O Si O O O Si Si O Si Si Si O Si O O O Si O O O O O O O O Si O O O O O Si O O O Hf Hf Hf Hf Hf Hf O Hf O Hf O O O O O Hf Hf O O O O Hf O O O Hf O O O O O Hf O O O O Hf Hf Hf Hf O O O O O O O O Hf O Hf O O O Hf O O O O Hf O O O O Hf O Hf O O Hf O O Gd Mg O O O Gd O O Gd O Gd O Gd O O Gd O Mg", "tags": "1111011000111011111000110010011000100100011110010011110001100100001101111212212111112121222112222111121212112122121122111121122111221122222212221111111111111111111", "positions_angstrom": [[9.172, 7.815, 11.949], [7.781, 7.221, 12.426], [5.788, 9.064, 11.143], [2.292, 7.304, 9.49], [8.864, 7.868, 6.371], [7.375, 3.112, 11.46], [1.476, 6.122, 10.236], [5.533, 2.681, 6.708], [7.373, 4.471, 6.069], [2.384, 2.802, 8.924], [9.378, 9.346, 12.576], [9.319, 3.969, 10.142], [5.751, 3.358, 10.968], [10.433, 10.126, 8.599], [4.782, 10.155, 10.512], [8.753, 1.338, 9.794], [9.135, 8.011, 10.308], [3.186, 1.591, 9.66], [7.87, 7.541, 9.422], [9.747, 3.645, 5.42], [7.304, 3.575, 8.513], [9.928, 2.061, 5.8], [5.038, 3.179, 12.388], [7.953, 0.934, 13.806], [4.35, 5.27, 8.828], [6.373, 3.944, 7.219], [2.586, 8.448, 10.604], [0.784, 9.171, 7.587], [3.167, 4.187, 8.709], [1.242, 6.022, 11.85], [1.066, 4.475, 12.224], [6.188, 0.344, 5.69], [8.029, 0.079, 7.535], [1.421, 7.861, 8.273], [1.008, 2.955, 11.649], [2.064, 2.247, 7.461], [4.922, 0.519, 8.042], [8.814, 2.596, 10.82], [10.311, 8.581, 6.45], [8.949, 4.845, 6.201], [3.718, 6.763, 8.908], [-0.018, 6.916, 12.299], [6.498, 8.259, 9.928], [8.454, 4.64, 8.998], [4.637, 0.932, 9.561], [1.906, 10.106, 6.904], [2.13, 1.106, 6.327], [8.004, 9.927, 13.267], [5.07, 1.144, 6.542], [5.334, 5.141, 7.56], [3.081, 8.201, 12.141], [2.511, 9.269, 13.16], [5.655, 2.089, 9.984], [7.694, 5.938, 9.531], [7.746, 10.481, 5.929], [3.649, 1.097, 5.744], [9.071, 6.394, 5.696], [5.207, 4.706, 10.176], [6.878, 5.256, 14.314], [9.815, 1.931, 7.429], [0.899, 1.515, 5.329], [2.006, 2.001, 12.466], [9.45, 4.824, 7.758], [9.256, 0.728, 8.368], [8.181, 7.773, 7.856], [7.981, 8.925, 5.49], [2.594, 6.674, 12.545], [7.575, 9.01, 14.547], [8.751, 1.072, 5.212], [10.191, 10.552, 16.552], [4.772, 8.128, 12.105], [1.21, 2.995, 10.023], [8.621, 9.253, 19.737], [6.788, 9.415, 23.128], [3.77, 2.43, 13.903], [8.538, 6.831, 22.029], [5.035, 1.579, 22.027], [3.28, 5.224, 19.519], [5.036, 6.828, 22.03], [7.104, 6.48, 17.765], [6.708, 5.245, 19.449], [8.614, 1.308, 19.67], [8.346, 2.733, 17.736], [3.335, 1.345, 18.032], [1.534, 10.71, 23.498], [8.437, 4.091, 19.366], [-0.209, 5.422, 21.55], [1.519, 6.549, 19.899], [-0.213, 9.418, 23.129], [1.536, 6.829, 22.034], [-0.217, 10.672, 21.545], [1.545, 4.048, 19.708], [7.081, 9.181, 17.723], [3.284, 10.667, 21.543], [-0.213, 4.165, 23.131], [6.788, 2.692, 21.739], [1.534, 3.016, 23.554], [5.094, 6.543, 19.835], [8.568, 7.819, 18.317], [0.572, 0.889, 17.675], [8.48, 6.562, 19.937], [8.538, 8.266, 23.556], [-0.15, 3.5, 17.893], [5.036, 10.708, 23.5], [6.837, 10.459, 19.387], [-0.212, 7.948, 21.739], [5.506, 2.078, 14.926], [5.037, 9.096, 15.645], [8.534, 10.708, 23.504], [3.286, 10.357, 19.406], [8.538, 1.58, 22.028], [3.287, 9.415, 23.127], [-0.208, 10.466, 19.485], [1.536, 8.269, 23.557], [5.075, 1.345, 19.948], [1.482, 1.354, 19.932], [6.788, 10.665, 21.543], [3.286, 7.941, 21.742], [3.067, 9.145, 17.754], [5.074, 9.414, 19.427], [10.233, 6.567, 18.028], [4.937, 2.62, 18.392], [-0.214, 2.7, 21.736], [1.623, 2.591, 18.314], [8.093, 3.472, 15.97], [6.787, 7.942, 21.74], [8.533, 5.458, 23.5], [1.525, 7.744, 18.119], [6.425, 3.926, 17.823], [1.418, 9.27, 19.583], [5.036, 3.016, 23.553], [3.283, 5.415, 21.547], [10.244, 5.079, 19.422], [4.948, 4.019, 19.814], [6.784, 5.416, 21.545], [3.286, 2.692, 21.74], [5.034, 5.457, 23.503], [3.285, 4.164, 23.13], [8.538, 3.016, 23.556], [1.534, 1.581, 22.025], [8.782, 0.841, 16.642], [5.037, 8.267, 23.554], [6.787, 4.164, 23.128], [1.536, 5.459, 23.51], [10.092, 9.159, 17.521], [3.031, 5.587, 15.979], [6.73, 5.108, 16.254], [1.806, 7.473, 16.1], [5.042, 6.32, 15.908], [6.545, 1.369, 17.862], [6.213, 7.264, 14.034], [3.246, 3.878, 17.779], [2.964, 3.932, 14.65], [7.205, 3.137, 13.952], [3.185, 6.529, 18.034], [5.115, 7.895, 17.674], [0.436, 10.305, 15.175], [2.862, 9.43, 15.524], [9.973, 2.349, 11.934], [6.804, 9.823, 12.118], [6.632, 10.696, 15.809], [2.848, 0.947, 14.731], [1.353, 0.414, 13.52]]}, "run_times": ["melt and quench of 2 cells with the learned potential PET-MAD, 64 runs (163 atoms): 2,871 to 4,697 s each on 4 vCPUs (AMD EPYC).", "r²SCAN relaxation in VASP, 126 runs (163 atoms): 988 to 4,144 s each on 16 vCPUs (AMD EPYC, Intel Xeon).", "HSE06 single point in VASP, 4 runs (163 atoms): 1,244 to 1,640 s each on 16 vCPUs (AMD EPYC, Intel Xeon)."]}